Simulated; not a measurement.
{"formula": "TaMnIrGa", "space_group": "F-43m", "property": "Bader charges", "method": {"name": "r²SCAN, with Bader's analysis of the density", "program": "our DFT code", "known_error": "In our tests on over 100 crystals, our DFT code's and VASP's mean charges of an element differed by 0.01 e in the median, and by about 0.3 e at most, in perchlorates, where our DFT code's match a calculation with all the electrons."}, "notes": ["A Bader charge is not an oxidation state: in a salt it's usually smaller, and in an alloy it also counts how the atoms share the space.", "Our own script averages the atoms' charges, and gives any maximum of the density on a bond between two like atoms of a non-metal or metalloid to those atoms.", "The values leave out spin–orbit coupling.", "The remaining notes are on the crystal's structure and ground state.", "In an intermetallic compound, boride, carbide or silicide of a transition metal, the gap in r²SCAN can be too wide as well as too narrow."], "structure": {"cell": {"a": 6.085}, "sites": [["Ta", "4a", 0, 0, 0], ["Mn", "4c", 0.25, 0.25, 0.25], ["Ir", "4d", 0.75, 0.75, 0.75], ["Ga", "4b", 0.5, 0.5, 0.5]], "relaxed_in": "r²SCAN", "starting_structure": "a calculated one from the Open Quantum Materials Database"}, "values": {"mean_charges_e": {"Ta": 1.35, "Mn": -0.02, "Ir": -1.72, "Ga": 0.39}, "mean_basin_volumes_Å3": {"Ta": 12.6, "Mn": 12.0, "Ir": 20.2, "Ga": 11.6}}, "ground_state": {"method": "r²SCAN", "program": "our DFT code", "energy_above_hull_meV_per_atom": 75, "magnetic_order": "none"}, "run_times": {"this_property": ["Our DFT code, r²SCAN single point with Bader charges (4 atoms, 9×9×9 k-mesh): 15 s on 4 vCPUs (AMD EPYC)."]}}